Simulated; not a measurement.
{"subject": "Diffusion of one Mo adatom on W(110) with Sn in a quarter of its top layer", "series": ["Adatoms on W(110) with Sn in a quarter of its top layer, in which the adatom changes", "Mo adatoms on W(110), with a solute in a quarter of its top layer, in which the solute changes"], "substrate": "The cell has Sn₄W₆₀ and one adatom, in 10.95 × 10.95 Å at 109°, and is 22.2 Å high. It was cut from the bcc crystal (a = 3.162 Å in r²SCAN+rVV10), with close-packed rows along x, and its lowest 32 atoms are held. The added element's arrangement is a chosen model, p(2×2), and wasn't compared with others, such as mixed, clustered or misfitted ones. The clean slab was relaxed in each semilocal method, also from one random shake, which found nothing lower by over 0.02 eV. No other reconstruction was tried, whatever the real face does.", "method": {"r²SCAN+rVV10": "Plane-wave PAW in the DFT code, with a cutoff of 450 eV (the middle of a smooth one), 3 × 3 k-points centred on Γ, Gaussian smearing of 0.15 eV extrapolated to zero, and a dipole correction. Spin is collinear, with a free moment. Each site and saddle is converged to 0.03 eV/Å on DFT's own forces, and each saddle's DFT curvature along its path is negative or nearly zero, unless a doubt says otherwise. Forces had an SCF tolerance of 1e-6 eV an atom, which is looser than the default. Each energy had the default, and the program's search for lower electronic states.", "PBEsol": "Converged in the same way at its own lattice constant (-0.2%), with a cutoff of 420 eV. Its points began at r²SCAN+rVV10's, and it had no search of its own for other sites or paths.", "RPBE": "Converged in the same way at its own lattice constant (+1.1%), with a cutoff of 420 eV. Its points began at r²SCAN+rVV10's, and it had no search of its own for other sites or paths.", "search": "The learned potential PET-MAD-S v1.6.0 and then PET-OMAD-S v1.0.0, corrected to this case's 30 r²SCAN+rVV10 points, proposed the structures. From 14 unlike places it found 2 sites and traced 4 paths between sites, and 2 exchanges with one surface atom, of which DFT followed the lowest if it came within about 0.6 eV of the hops. Every energy here is DFT's, but which sites a saddle joins, and the stability of each point in other directions, rest on that corrected potential.", "left_out": "The energies have no zero-point or thermal part, and no spin–orbit coupling. The cell is neutral, and the surface has no defects but those named."}, "known_errors": ["No measurement on a strained, capped, alloyed or partly covered metal was compared. Against 87 measured barriers on flat faces, mostly of metals, r²SCAN+rVV10's median error is 26% (0.08 eV), more often too high than too low, which misses our mark of 20%. Between cases that share an adatom or a substrate and differ by over 0.1 eV, it has the right order in 169 of 186 pairs, with a mean error of 47% of the mean difference. The measurements have errors too, and those of different laboratories sometimes differ severalfold. On the 67 that all three have, the median errors are 25% in r²SCAN+rVV10, 26% in PBEsol and 19% in RPBE.", "Against 26 measured adsorption energies of metal atoms, nearly all on metals, r²SCAN+rVV10's median error is 26% (0.53 eV; always guessing the measured median gives 15%), and it binds too strongly in 21. That misses our mark of 10%.", "A harder search from other starts, begun on another potential, was made for 24 random cases of this sort. It changed none of 31 barriers by over 0.03 eV, and 2 more had a value in only one of the searches. Rearranged structures are only met by chance, and it met one over 0.1 eV below the usual search's lowest in 1 of those cases. In one its lowest site was 1.6 eV (20%) higher.", "In 15 random cases on flat metals, two more layers with a finer k-mesh and more vacuum changed barriers by a mean of 0.01 eV (2% of their mean size) and at most 0.03 eV, and adsorption energies by a mean of 0.04 eV (1% or less of their mean size) and at most 0.14 eV. In 1 case the larger cell gave no barrier. In one more the two cells' lowest sites were unlike structures, 2.8 eV apart.", "In 11 random cases on flat metals, a wider cell changed barriers by a mean of 0.01 eV (3% of their mean size) and at most 0.07 eV, and adsorption energies by a mean of 0.04 eV (1% of their mean size) and at most 0.11 eV. In one more the two cells' lowest sites were unlike structures, 1.1 eV apart."], "meanings": "An adsorption energy is from the clean slab and the free atom, and is negative where the atom binds. A barrier for hopping is the highest saddle on the lowest route that was found from the adatom's lowest site to a copy of it, less that site's energy. A structure counts as rearranged, and not as a site, if an atom of the slab has left its place, or if the adatom lies over 2 Å below where it would touch the slab from above (by covalent radii). In an exchange the adatom takes a surface atom's place, and that atom becomes the adatom. Its barrier also counts from the lowest site.", "energies_eV": {"barrier for hopping, in the easiest direction": {"r²SCAN+rVV10": 1.822, "PBEsol": 1.905, "RPBE": 1.768}, "barrier for exchange with a surface atom": {"r²SCAN+rVV10": 2.025, "PBEsol": 2.104, "RPBE": 1.841}, "adsorption energy": {"r²SCAN+rVV10": -4.314, "PBEsol": -5.379, "RPBE": -4.209}, "energy after an exchange, from the adatom's lowest site": {"r²SCAN+rVV10": -1.927}}, "agreement_between_methods": ["The barrier for hopping spans 0.137 eV among these 3 methods, or 7% of their mean size.", "The adsorption energy spans 1.170 eV among these 3 methods, or 25% of their mean size.", "Of the easiest hop and exchange, the easiest hop is lower in r²SCAN+rVV10, PBEsol and RPBE.", "They agree on the sign of each energy that more than one of them gives."], "rates_per_second": {"about": "At 25, 100, 250 and 400 °C, for crossing one copy of that saddle from the site that its barrier counts from, by transition-state theory with no tunnelling or recrossing. Every method takes r²SCAN+rVV10's prefactors, which treat the adatom alone, on a held slab, as a quantum harmonic oscillator. The prefactors haven't been checked against measurements, and an error of 0.1 eV in a barrier changes a rate 49-fold at 25 °C and 5.6-fold at 400 °C.", "hopping, in the easiest direction": {"prefactor": "4.2e12, 4.1e12, 4.1e12, 4.0e12 (from vibrations of 3.2, 3.8 and 7.4 THz at the site, and 4.1 and 5.4 THz across the saddle)", "r²SCAN+rVV10": "6.6e-19, 1.0e-12, 1.1e-5, 9.2e-2", "PBEsol": "2.6e-20, 7.7e-14, 1.8e-6, 2.2e-2", "RPBE": "5.4e-18, 5.4e-12, 3.8e-5, 2.3e-1", "fastest_over_slowest": "2.1e2, 71, 21, 11"}, "exchange with a surface atom": {"prefactor": "4.2e12, 4.1e12, 4.1e12, 4.0e12 (assumed to be that for hopping in the easiest direction, so these rates may be tenfold off or more)", "r²SCAN+rVV10": "2.5e-22, 1.8e-15, 1.3e-7, 2.8e-3", "PBEsol": "1.1e-23, 1.6e-16, 2.2e-8, 7.2e-4", "RPBE": "3.2e-19, 5.6e-13, 7.5e-6, 6.7e-2", "fastest_over_slowest": "2.8e4, 3.6e3, 3.4e2, 93"}}, "routes_in_r²SCAN+rVV10": {"barrier for hopping, in the easiest direction": "Routes of this height span the whole plane. On the corrected potential one of them has 2 moves, of 2.2 and 3.3 Å, and advances by (5.5, 0.0) Å.", "barrier for exchange with a surface atom": "On the corrected potential the Sn atom that is pushed out ends 4.9 Å from where the adatom was."}, "sites_and_saddles_in_r²SCAN+rVV10": {"lowest site": {"place": "0.3 Å from a threefold site", "nearest_neighbours_A": "2 W at 2.47, 1 W at 2.62", "height_over_the_clean_slab's_outermost_atom_A": 1.23, "most_displaced_atom_of_the_slab": "Sn, by 0.18 Å", "adatom's_Bader_charge_e": -0.08, "adatom's_Hirshfeld_moment_muB": 0.0, "change_in_the_work_function_eV": -0.5, "atoms_around_the_adatom_A": "Mo 0.00 0.00 0.00; W -0.60 -1.54 -1.83; W 1.25 1.07 -1.83; W -1.53 1.08 -1.83; Sn 2.17 -1.54 -1.06; Sn 0.38 3.70 -1.26; Sn -3.36 -1.59 -1.26; W 0.37 -0.26 -4.01"}, "saddle of the hop": {"energy_over_the_lowest_site_eV": 1.822, "place": "0.6 Å from a short bridge", "nearest_neighbours_A": "1 W at 2.28", "height_over_the_clean_slab's_outermost_atom_A": 1.5, "most_displaced_atom_of_the_slab": "Sn, by 0.37 Å", "adatom's_Bader_charge_e": 0.14, "adatom's_Hirshfeld_moment_muB": 2.07, "cell's_moment_muB": 1.96, "change_in_the_work_function_eV": -0.45, "adatom's_rough_share_of_the_motion_along_the_path": 0.92, "atoms_around_the_adatom_A": "Mo 0.00 0.00 0.00; W 0.31 -0.70 -2.15; Sn -0.54 2.24 -1.31; W -2.40 -0.67 -2.10; W 2.18 1.94 -2.12; Sn 1.23 -3.21 -1.42; W 3.06 -0.65 -2.11; W -1.51 -3.26 -2.16"}, "saddle of the exchange": {"energy_over_the_lowest_site_eV": 2.025, "nearest_neighbours_A": "2 W at 2.44", "height_over_the_clean_slab's_outermost_atom_A": 1.14, "most_displaced_atom_of_the_slab": "Sn, by 1.96 Å, with its neighbours 2 W at 2.73, 1 Mo at 2.81 Å", "adatom's_Bader_charge_e": 0.11, "adatom's_Hirshfeld_moment_muB": 1.33, "cell's_moment_muB": 1.27, "change_in_the_work_function_eV": -0.06, "adatom's_rough_share_of_the_motion_along_the_path": 0.49, "atoms_around_the_adatom_A": "Mo 0.00 0.00 0.00; W 1.48 0.83 -1.75; W -0.29 -1.67 -1.75; Sn -2.29 1.62 0.25; W 2.45 -1.73 -1.74; W 0.66 3.39 -1.77; W -2.98 -1.76 -1.77; W 0.62 -0.44 -3.95"}, "end of the exchange": {"energy_over_the_lowest_site_eV": -1.927, "nearest_neighbours_A": "2 W at 2.68, 2 W at 2.73, 2 W at 2.75, 1 Sn at 3.05, 1 W at 3.12, 1 W at 3.15, 2 W at 3.20", "height_over_the_clean_slab's_outermost_atom_A": -0.55, "most_displaced_atom_of_the_slab": "Sn, by 2.72 Å, with its neighbours 2 W at 2.75, 1 Mo at 3.05, 1 W at 3.09 Å", "place": "in the place of the atom that it pushed out", "adatom's_Bader_charge_e": 0.19, "adatom's_Hirshfeld_moment_muB": 0.0, "change_in_the_work_function_eV": 0.16, "atoms_around_the_adatom_A": "Mo 0.00 0.00 0.00; W 0.87 -2.53 -0.09; W 2.67 0.02 -0.09; W 0.93 1.28 -2.22; W -0.90 -1.30 -2.22; W -0.81 2.63 -0.07; W -2.75 -0.12 -0.07; Sn -1.80 1.27 2.11; W -1.79 1.27 -2.22; W 1.82 -1.29 -2.23; W 1.87 2.60 -0.08; W -1.83 -2.63 -0.08"}, "other site 1": {"energy_over_the_lowest_site_eV": 0.644, "nearest_neighbours_A": "1 W at 2.39, 2 W at 2.62", "height_over_the_clean_slab's_outermost_atom_A": 1.19, "most_displaced_atom_of_the_slab": "Sn, by 0.84 Å", "adatom's_Bader_charge_e": -0.09, "adatom's_Hirshfeld_moment_muB": 0.0, "change_in_the_work_function_eV": -0.38, "atoms_around_the_adatom_A": "Mo 0.00 0.00 0.00; W 0.86 1.22 -1.87; W 1.24 -1.56 -1.70; W -1.89 0.64 -1.70; Sn -1.48 -2.10 -0.68; W -0.18 -0.25 -3.98; W -0.13 3.71 -1.82; W 3.55 1.12 -1.82"}}, "clean_surface": {"work_function_eV": {"r²SCAN+rVV10": 4.54, "PBEsol": 4.51, "RPBE": 4.25}}, "free_atom": {"moment_muB": {"r²SCAN+rVV10": 6.0, "PBEsol": 6.0, "RPBE": 6.0}}, "run_times": ["r²SCAN+rVV10 relaxation of a bulk metal in the DFT code (1 atoms): 9 s on 8 vCPUs (AMD EPYC).", "r²SCAN+rVV10 relaxation of a clean slab (64 atoms): 370 s on 16 vCPUs (AMD EPYC).", "search for sites and paths on the learned potential PET-MAD-S v1.6.0 (65 atoms): 525 s on 8 vCPUs (AMD EPYC).", "r²SCAN+rVV10 single points that steer the search in the DFT code, 8 runs (65 atoms): 96 to 383 s each on 16 vCPUs (AMD EPYC, Intel Xeon).", "search for sites and paths on the learned potential PET-OMAD-S v1.0.0, corrected to the DFT points so far, 3 runs (65 atoms): 122 to 251 s each on 8 vCPUs (AMD EPYC, Intel Xeon).", "r²SCAN+rVV10 points that settle a minimum, and its search for lower states, in the DFT code, 3 runs (65 atoms): 569 to 1,283 s each on 16 vCPUs (Intel Xeon).", "r²SCAN+rVV10 points that settle a saddle, and its search for lower states, in the DFT code, 2 runs (65 atoms): 509 to 528 s each on 16 vCPUs (AMD EPYC).", "r²SCAN+rVV10 single point of a clean slab, with the search for lower states, in the DFT code (64 atoms): 754 s on 16 vCPUs (AMD EPYC).", "r²SCAN+rVV10 states of a free atom in the DFT code (1 atoms): 25 s on 8 vCPUs (AMD EPYC).", "r²SCAN+rVV10 single points for the adatom's vibrations in the DFT code, 2 runs (65 atoms): 353 to 451 s each on 16 vCPUs (AMD EPYC, Intel Xeon).", "PBEsol relaxation of a bulk metal in the DFT code (1 atoms): 8 s on 8 vCPUs (AMD EPYC).", "PBEsol relaxation of a clean slab, 2 runs (64 atoms): 31 to 186 s each on 16 vCPUs (AMD EPYC, Intel Xeon).", "PBEsol single point of a clean slab, with the search for lower states, in the DFT code (64 atoms): 364 s on 16 vCPUs (Intel Xeon).", "PBEsol states of a free atom in the DFT code (1 atoms): 10 s on 8 vCPUs (AMD EPYC).", "PBEsol points that settle a minimum, and its search for lower states, in the DFT code (65 atoms): 308 s on 16 vCPUs (Intel Xeon).", "PBEsol points that settle a saddle, and its search for lower states, in the DFT code, 2 runs (65 atoms): 647 to 911 s each on 16 vCPUs (AMD EPYC, Intel Xeon).", "RPBE relaxation of a bulk metal in the DFT code (1 atoms): 7 s on 8 vCPUs (AMD EPYC).", "RPBE relaxation of a clean slab, 2 runs (64 atoms): 29 to 576 s each on 16 vCPUs (Intel Xeon).", "RPBE single point of a clean slab, with the search for lower states, in the DFT code (64 atoms): 272 s on 16 vCPUs (Intel Xeon).", "RPBE states of a free atom in the DFT code (1 atoms): 9 s on 8 vCPUs (AMD EPYC).", "RPBE points that settle a minimum, and its search for lower states, in the DFT code (65 atoms): 305 s on 16 vCPUs (AMD EPYC).", "RPBE points that settle a saddle, and its search for lower states, in the DFT code, 2 runs (65 atoms): 434 to 525 s each on 16 vCPUs (AMD EPYC, Intel Xeon)."]}